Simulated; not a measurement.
{"formula": "AgAsSeO6", "space_group": "P312", "property": "Seebeck coefficient against doping and temperature", "of": {"carriers": "holes"}, "method": {"name": "Boltzmann equation at a constant relaxation time, on r²SCAN's bands with spin–orbit coupling", "program": "The DFT code and BoltzTraP2 26.3.1", "known_error": "In our tests on 18 doped crystals with gaps under 1 eV in r²SCAN, it missed 76 measured coefficients by 24 μV/K in the median, and nine in ten by under 100."}, "notes": ["BoltzTraP2 interpolated the bands from 223 k-points that symmetry leaves distinct, and misses further points near the edges by about 1 meV.", "Each mass is that of one parabolic band with as many holes and the same conductivity or Seebeck coefficient. Those are of the holes alone, and count the undoped crystal's own among them.", "The values without an axis are for grains of all orientations side by side.", "While one sign of carrier conducts, the coefficient depends on how the relaxation time changes with energy, and not on its length. The second set of values has scattering in proportion to the density of states, which in doped crystals missed measurements by more, nearly always falling short, and sometimes had the wrong sign.", "Doping only moves the Fermi level in the static crystal's bands, which is crude at 10²¹ per cm³. Phonon drag and polarons are left out, and whether the crystal can be so doped or so heated isn't calculated.", "The remaining notes are on the crystal's structure and ground state.", "r²SCAN puts Cu's and Ag's filled d levels too high, so such a compound's gap is typically 0.8 to 1.5 eV too narrow, and can close."], "caution": "Some of these results are doubtful; see the notes after them.", "values": {"net_doping_per_cm3": [1e+18, 1e+19, 1e+20, 1e+21], "seebeck_coefficient_microvolt_per_K": {"300 K": [747, 549, 352, 166], "600 K": [664, 618, 422, 225], "900 K": [-184, 327, 447, 254]}, "seebeck_coefficient_with_scattering_by_density_of_states_microvolt_per_K": {"300 K": [658, 461, 273, 124], "600 K": [-561, 466, 381, 196], "900 K": [-384, -441, 184, 230]}, "seebeck_coefficient_by_axis_microvolt_per_K": {"a": {"300 K": [744, 546, 349, 163], "600 K": [598, 614, 419, 222], "900 K": [-258, 221, 442, 251]}, "c": {"300 K": [751, 553, 356, 169], "600 K": [738, 622, 425, 228], "900 K": [-15, 464, 453, 257]}}, "conductivity_over_relaxation_time_1e18_per_ohm_m_s": {"300 K": [0.017, 0.17, 1.7, 16], "600 K": [0.017, 0.15, 1.5, 14], "900 K": [0.2, 0.19, 1.3, 12]}, "conductivity_over_relaxation_time_by_axis_1e18_per_ohm_m_s": {"a": {"300 K": [0.013, 0.13, 1.3, 12], "600 K": [0.013, 0.11, 1.1, 11], "900 K": [0.21, 0.16, 0.96, 9.2]}, "c": {"300 K": [0.024, 0.24, 2.4, 24], "600 K": [0.024, 0.22, 2.2, 21], "900 K": [0.18, 0.25, 1.9, 19]}}, "undoped_seebeck_coefficient_microvolt_per_K": {"600 K": -338, "900 K": -232}, "undoped_seebeck_coefficient_with_scattering_by_density_of_states_microvolt_per_K": {"600 K": -568, "900 K": -370}, "undoped_seebeck_coefficient_by_axis_microvolt_per_K": {"a": {"600 K": -420, "900 K": -290}, "c": {"600 K": -142, "900 K": -88}}, "undoped_conductivity_over_relaxation_time_1e18_per_ohm_m_s": {"600 K": 0.013, "900 K": 0.22}, "undoped_conductivity_over_relaxation_time_by_axis_1e18_per_ohm_m_s": {"a": {"600 K": 0.014, "900 K": 0.24}, "c": {"600 K": 0.011, "900 K": 0.19}}, "undoped_carriers_of_each_sign_per_cm3": {"600 K": 1.5e+17, "900 K": 2.9e+18}, "fermi_level_below_the_valence_band_top_eV": {"300 K": [-0.15, -0.09, -0.02, 0.05], "600 K": [-0.36, -0.24, -0.12, 0.01], "900 K": [-0.5, -0.41, -0.24, -0.05]}, "conductivity_mass_in_electron_masses": {"300 K": [1.7, 1.7, 1.7, 1.7], "600 K": [1.9, 1.9, 1.9, 2.0], "900 K": [2.2, 2.2, 2.2, 2.3]}, "seebeck_mass_in_electron_masses": {"300 K": [7.1, 7.2, 7.2, 7.1], "600 K": [6.2, 6.2, 6.2, 6.0], "900 K": [5.2, 5.2, 5.2, 5.0]}, "highest_power_factor_over_relaxation_time_1e10_W_per_m_K2_s": {"300 K": 45, "600 K": 72, "900 K": 80}, "doping_at_that_power_factor_per_cm3": {"300 K": 1e+21, "600 K": 1e+21, "900 K": 1e+21}, "seebeck_coefficient_at_that_power_factor_microvolt_per_K": {"300 K": 166, "600 K": 225, "900 K": 254}, "gap_of_these_bands_eV": 0.71}, "structure": {"cell": {"a": 4.823, "c": 5.36}, "sites": [["Ag", "1a", 0, 0, 0], ["As", "1d", "1/3", "2/3", 0.5], ["Se", "1f", "2/3", "1/3", 0.5], ["O", "6l", 0.38, 0.0044, 0.3081]], "relaxed_in": "r²SCAN", "starting_structure": "a calculated one from the Alexandria database"}, "ground_state": {"method": "r²SCAN", "program": "dft", "energy_above_hull_meV_per_atom": 42, "magnetic_order": "none"}, "notes_on_the_results": {"notes": ["The undoped crystal's own electrons and holes change the coefficient by 10 μV/K or more up to 10¹⁸ per cm³ at 600 K and up to 10¹⁹ at 900 K, and the second set's often at heavier doping and lower temperature too. Those values, of which some even have their sign reversed, hang on the gap, and on giving electrons and holes the same relaxation time. r²SCAN usually makes a gap too narrow. HSE06 gives these bands a gap of 1.97 eV.", "The bands have a gap of 0.71 eV, against a gap of 0.76 eV without spin–orbit coupling.", "Within 0.3 eV of their top, the valence bands have maxima at A (one valley), at A (one valley, 0.04 eV lower) and at a point near k = (0.33, 0.33, 0.15) (2 valleys, 0.08 eV lower). Here k is in the reciprocal axes of the conventional cell. Valleys with a barrier of under 15 meV between them count as one.", "The undoped values hang on the gap, and the coefficient above all on the assumption that electrons and holes have the same relaxation time. At 300 K the gap is too wide for the sums to give them.", "The highest power factor is sought among the dopings of 10¹⁷ to 10²¹ per cm³ that give the coefficient the carriers' own sign, and leave the Fermi level within 0.5 eV of the gap. At 300, 600 and 900 K it is still rising at one of those limits."]}, "run_times": {"this_property": ["r²SCAN+SOC single point with band energies, 3 runs (9 atoms, 6×6×6 k-mesh): from 6 s (bands at 15 k-points) to 25 s (bands at 193 k-points) on 16 vCPUs (AMD EPYC), summing to 38 s.", "BoltzTraP2, band interpolation and Boltzmann transport (9 atoms, 8 bands, 223 irreducible k-points): 8 s on 4 vCPUs (AMD EPYC).", "BoltzTraP2, band interpolation and search for valleys (9 atoms, 8 bands, 223 irreducible k-points): 5 s on 4 vCPUs (AMD EPYC).", "Together these used 11 vCPU-minutes."]}}